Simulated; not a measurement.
{"formula": "Ba4CaAl5Sn", "space_group": "P-6m2", "property": "relaxed structure and formation energy", "method": {"name": "r²SCAN", "program": "dft", "known_error": "On alloys and other crystals with few anions or none in our tests, it missed measured formation enthalpies by 0.05 eV per atom and volumes by 1.5% on average. Its competing phases and elements may have used any of our builds. Put on one zero, their energies agreed within 0.13 meV per atom in nine of ten, but about one magnetic run in fifty ended in another state."}, "notes": ["A learned potential took the relaxation's first steps, and DFT finished it. No distortion of lower symmetry was looked for, except any that an order of spins or orbitals brings, so the crystal may be unstable against one.", "The values with spin–orbit coupling rest on a further run, with no atom moved. All the others leave it out.", "The hull is built from a list of measured and predicted phases of these elements, in the same method. Most of those were relaxed by a learned potential and then loosely by DFT, which in a few left the potential's cell as it was.", "The states at the Fermi level are averaged over about 0.1 eV.", "A label such as Ba1 counts that element's sites, in the structure's order.", "The formation energy is relative to bcc Ba, fcc Ca, fcc Al and grey Sn.", "Our list of phases has no other structure of this formula, so none was compared.", "r²SCAN puts grey tin, the reference for Sn, about 0.1 eV per atom too far below white tin, the metal (against the real difference in Mehl et al., arXiv:2010.07168). So a metal's formation energy can be about 0.1 eV too high for each Sn atom, as our fit to measured intermetallics also finds, with a wide scatter. That changes its energy above the hull only where elemental Sn is a competing phase."], "structure": {"cell": {"a": 5.954, "c": 11.026}, "sites": [["Ba", "2g", 0, 0, 0.3256], ["Ba", "2h", "1/3", "2/3", 0.1953], ["Ca", "1e", "2/3", "1/3", 0], ["Al", "2i", "2/3", "1/3", 0.3175], ["Al", "3k", 0.4911, 0.5089, 0.5], ["Sn", "1a", 0, 0, 0]], "relaxed_in": "r²SCAN", "before_relaxation": {"source": "a calculated one from the Open Quantum Materials Database", "space_group": "P-6m2", "cell": {"a": 6.002, "c": 10.962}, "sites": [["Ba", "2g", 0, 0, 0.327], ["Ba", "2h", "1/3", "2/3", 0.1952], ["Ca", "1e", "2/3", "1/3", 0], ["Al", "2i", "2/3", "1/3", 0.3158], ["Al", "3k", 0.4901, 0.5099, 0.5], ["Sn", "1a", 0, 0, 0]]}}, "values": {"formation_energy_eV_per_atom": -0.437, "energy_above_hull_meV_per_atom": 12, "cohesive_energy_eV_per_atom": 3.3, "band_gap_eV": 0.0, "states_at_fermi_level_per_eV_per_atom": 0.22, "unenhanced_sommerfeld_coefficient_mJ_per_K2_per_mol_of_atoms": 0.52, "density_g_per_cm3": 4.14, "volume_Å3_per_atom": 30.77, "magnetic_order": "none", "formation_energy_with_spin_orbit_eV_per_atom": -0.438, "band_gap_with_spin_orbit_eV": 0.0, "states_at_fermi_level_with_spin_orbit_per_eV_per_atom": 0.22, "dimensions_of_bonding": 3, "is_polar": false, "nearest_neighbours_Å": {"Al–Al": 2.71, "Ba–Al": 3.44, "Ca–Sn": 3.44}, "neighbours": {"Ba1": "9 Al (3 at 3.44 and 6 at 3.55 Å), 1 Sn at 3.59 Å and 4 Ba (3 at 3.73 and 1 at 3.85 Å)", "Ba2": "6 Al (3 at 3.69 and 3 at 3.73 Å), 4 Ba (3 at 3.73 and 1 at 4.31 Å), 3 Ca at 4.06 Å and 3 Sn at 4.06 Å", "Ca": "3 Sn at 3.44 Å, 2 Al at 3.50 Å and 6 Ba at 4.06 Å", "Al1": "3 Al at 2.71 Å, 6 Ba (3 at 3.44 and 3 at 3.69 Å) and 1 Ca at 3.50 Å", "Al2": "6 Al (2 at 2.71, 2 at 2.82 and 2 at 3.14 Å) and 6 Ba (4 at 3.55 and 2 at 3.73 Å) [icosahedron]", "Sn": "3 Ca at 3.44 Å and 8 Ba (2 at 3.59 and 6 at 4.06 Å)"}, "lowest_mixture_of_other_formulas": [{"formula": "Ba5Al5Sn", "space_group": "P-6m2", "share_of_atoms": 0.625, "formation_energy_eV_per_atom": -0.437, "structure_is_from": "the Materials Project"}, {"formula": "CaAl2", "space_group": "Fd-3m", "share_of_atoms": 0.171, "formation_energy_eV_per_atom": -0.363, "structure_is_from": "the Materials Project"}, {"formula": "Ba4Al5", "space_group": "P6_3/mmc", "share_of_atoms": 0.102, "formation_energy_eV_per_atom": -0.292, "structure_is_from": "the Materials Project"}, {"formula": "BaCaSn", "space_group": "Pnma", "share_of_atoms": 0.102, "formation_energy_eV_per_atom": -0.826, "structure_is_from": "the Materials Project"}], "energy_above_that_mixture_meV_per_atom": 12}, "notes_on_the_results": {"notes": ["No moments survive from a start with parallel spins."]}, "run_times": {"relaxation_and_ground_state": ["The learned potential PET-MAD, first guess at the structure, which DFT may not use (11 atoms): 17 s on 4 vCPUs (AMD EPYC).", "r²SCAN single point, 4 runs (11 atoms): from 10 s (144 k-points, light settings) to 20 s (144 k-points, spin-polarised, light settings) on 4 vCPUs (AMD EPYC), summing to 65 s.", "r²SCAN relaxation (11 atoms, 196 k-points, 5 steps): 11 s on 16 vCPUs (AMD EPYC).", "r²SCAN single point with band energies (11 atoms, 196 k-points, bands at 84 k-points): 18 s on 16 vCPUs (Intel Xeon).", "r²SCAN single point with density of states (11 atoms, 75 k-points, 600-point k-mesh for the density of states): 22 s on 4 vCPUs (AMD EPYC).", "r²SCAN+SOC single point with density of states (11 atoms, 75 k-points, 600-point k-mesh for the density of states): 24 s on 16 vCPUs (AMD EPYC).", "Together these used 21 vCPU-minutes."]}}